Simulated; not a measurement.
{"formula": "Ca2ScHfO6", "space_group": "P2_1/c", "property": "magnetic ground state among collinear orders", "method": {"name": "r²SCAN", "program": "dft", "known_error": "On oxides and halides that come out as metals without a U in our tests, it told rightly whether a magnet has a net moment or is an antiferromagnet in 25 of 44, and gave moments to 32 of 38 that have no magnetic order. Its competing phases and elements may have used any of our builds. Put on one zero, their energies agreed within 0.13 meV per atom in nine of ten, but about one magnetic run in fifty ended in another state."}, "notes": ["The moments are spins alone, and a site's is that within a sphere whose radius is about 0.4 of its atom's shortest bond.", "A label such as O1 counts that element's sites, in the structure's order.", "The values with spin–orbit coupling rest on a further run, with no atom moved and the spins started along c. All the others leave it out.", "r²SCAN can give a metal moments that are too large, or that the real one lacks, and can choose the wrong order."], "caution": "Some of these results are doubtful; see the notes after them.", "structure": {"cell": {"a": 5.577, "b": 5.773, "c": 9.614, "beta": 125.04}, "sites": [["Ca", "4e", 0.2302, 0.0549, 0.7481], ["Sc", "2a", 0, 0, 0], ["Hf", "2d", 0.5, 0, 0.5], ["O", "4e", 0.1469, 0.2049, 0.4416], ["O", "4e", 0.2358, 0.7092, 0.4378], ["O", "4e", 0.3649, 0.0432, 0.2513]], "relaxed_in": "r²SCAN", "starting_structure": "a calculated one from the Alexandria database"}, "values": {"magnetic_order": "ferromagnetic", "kind_of_order_is_decided_in_this_method": false, "net_moment_μB_per_formula_unit": 1.0, "magnetisation_T": 0.092, "site_moments_μB": {"O1": 0.15, "O2": 0.17, "O3": 0.18}, "spin_polarisation_at_fermi_level_percent": -100, "whole_band_gap_of_the_insulating_spin_eV": 5.42, "with_spin_orbit": {"sizes_of_spin_moments_μB": {"O": 0.17}, "net_spin_moment_μB_per_formula_unit": 0.99}, "without_it_on_the_same_k_points": {"sizes_of_spin_moments_μB": {"O": 0.17}, "net_spin_moment_μB_per_formula_unit": 1.0}, "list_of_orders": [{"order": "parallel spins", "energy_meV_per_magnetic_atom": 0}, {"order": "no moments", "energy_meV_per_magnetic_atom": 12.2}]}, "ground_state": {"method": "r²SCAN", "program": "dft", "energy_above_hull_meV_per_atom": 113}, "notes_on_the_results": {"notes": ["A rougher run with slight opposed spins ended close enough in energy to parallel spins that those may not be the lowest, so the kind of order isn't decided.", "By their coarse meshes of k-points, the list's energies can be several meV off.", "The polarisation is averaged over about 0.1 eV, and is negative since it favours the minority spin.", "This is the lowest state found from 33 collinear starts. The list's distances and energies, per O, are from rougher runs with fewer k-points, on the structure relaxed from parallel spins. With the two compared states relaxed and with the full k-points, the best other state lies 11.4 meV per O higher. One rougher run, whose opposed spins are slight within the atomic spheres, ended 5.1 meV per O above parallel spins, and isn't counted among the other states. So parallel spins may lead by less or not at all.", "It is a half-metal, with its gap in the majority spin. The crystal's carriers and moments are those of holes in its anions' p bands. A functional without exact exchange spreads such holes too far, and so can a hybrid on the same symmetric structure. A real crystal would probably trap them, on single anions or in bonds between two, and not be a magnetic metal."]}}